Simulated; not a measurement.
{"formula": "Zr5Ga2C3", "space_group": "R-3m", "property": "shifts of the vibrations at Γ with pressure", "method": {"name": "harmonic modes at Γ, from force constants by perturbation theory in r²SCAN, in cells with 2% less and more volume, with the shape and atoms relaxed", "program": "The DFT code, with our own scripts for the modes and their slopes", "known_error": "In our only test on a metal, Sb, the slope was nearly twice the measured one, while in 14 insulators without moments, half of 62 measured slopes, all under 10 cm⁻¹ per GPa, were met within 0.4."}, "notes": ["A Grüneisen parameter is −d ln ν/d ln V, and a slope is that times the frequency over the bulk modulus, both at zero pressure and 0 K.", "In our tests, two codes' Grüneisen parameters differed by up to 0.15 for lines above 170 cm⁻¹, and mostly by up to 0.4 for those from 90 to 150, and none under 90 was compared. For a line near 90 cm⁻¹ that pressure softens fast, they were −5.9 and −4.4.", "In our tests on 20 non-magnetic metals in r²SCAN, 1.5 times the k-points along each axis changed the highest line's Grüneisen parameter by 3% or less in 18, and by 10 and 14% in the other two.", "The k-points can move a metal's low modes far: in our tests a denser mesh raised one by half in one metal, and made a large imaginary one real in another."], "caution": "Some of these results are doubtful; see the notes after them.", "values": {"highest_mode_slope_cm-1_per_GPa": 3.8, "highest_mode_gruneisen_parameter": 0.93, "least_gruneisen_parameter_of_modes_from_50_cm-1": 0.93, "modes": [{"frequency_cm-1": 62, "symmetry": "Eu", "allowed_in": "infrared", "gruneisen_parameter": 1.9, "slope_cm-1_per_GPa": 0.8, "kinetic_energy_and_motion": "Zr 92%"}, {"frequency_cm-1": 88, "symmetry": "Eg", "allowed_in": "Raman", "gruneisen_parameter": 2.0, "slope_cm-1_per_GPa": 1.2, "kinetic_energy_and_motion": "Ga 84%, Zr 15%"}, {"frequency_cm-1": 97, "symmetry": "A2u", "allowed_in": "infrared", "gruneisen_parameter": 2.2, "slope_cm-1_per_GPa": 1.4, "kinetic_energy_and_motion": "Zr 93%"}, {"frequency_cm-1": 110, "symmetry": "Eu", "allowed_in": "infrared", "gruneisen_parameter": 2.6, "slope_cm-1_per_GPa": 1.9, "kinetic_energy_and_motion": "Ga 76%, Zr 23%"}, {"frequency_cm-1": 131, "symmetry": "Eg", "allowed_in": "Raman", "gruneisen_parameter": 1.6, "slope_cm-1_per_GPa": 1.5, "kinetic_energy_and_motion": "Zr 83%"}, {"frequency_cm-1": 146, "symmetry": "A1g", "allowed_in": "Raman", "gruneisen_parameter": 1.3, "slope_cm-1_per_GPa": 1.3, "kinetic_energy_and_motion": "Ga 61%, Zr 38%"}, {"frequency_cm-1": 174, "symmetry": "Eg", "allowed_in": "Raman", "gruneisen_parameter": 1.08, "slope_cm-1_per_GPa": 1.3, "kinetic_energy_and_motion": "Zr 98%"}, {"frequency_cm-1": 190, "symmetry": "Eu", "allowed_in": "infrared", "gruneisen_parameter": 1.16, "slope_cm-1_per_GPa": 1.5, "kinetic_energy_and_motion": "Zr 100%"}, {"frequency_cm-1": 204, "symmetry": "A2u", "allowed_in": "infrared", "gruneisen_parameter": 2.14, "slope_cm-1_per_GPa": 3.0, "kinetic_energy_and_motion": "Ga 71%, Zr 29%"}, {"frequency_cm-1": 213, "symmetry": "A1g", "allowed_in": "Raman", "gruneisen_parameter": 1.31, "slope_cm-1_per_GPa": 1.9, "kinetic_energy_and_motion": "Zr 75%, Ga 23%"}, {"frequency_cm-1": 269, "symmetry": "A1g", "allowed_in": "Raman", "gruneisen_parameter": 1.25, "slope_cm-1_per_GPa": 2.3, "kinetic_energy_and_motion": "Zr 84%, Ga 16%"}, {"frequency_cm-1": 287, "symmetry": "A2u", "allowed_in": "infrared", "gruneisen_parameter": 1.36, "slope_cm-1_per_GPa": 2.7, "kinetic_energy_and_motion": "Zr 92%"}, {"frequency_cm-1": 475, "symmetry": "A2u", "allowed_in": "infrared", "gruneisen_parameter": 1.04, "slope_cm-1_per_GPa": 3.4, "kinetic_energy_and_motion": "C 91%; stretches Zr–C"}, {"frequency_cm-1": 518, "symmetry": "A2u", "allowed_in": "infrared", "gruneisen_parameter": 0.97, "slope_cm-1_per_GPa": 3.4, "kinetic_energy_and_motion": "C 95%; stretches Zr–C"}, {"frequency_cm-1": 544, "symmetry": "Eu", "allowed_in": "infrared", "gruneisen_parameter": 0.99, "slope_cm-1_per_GPa": 3.7, "kinetic_energy_and_motion": "C 92%; stretches Zr–C"}, {"frequency_cm-1": 550, "symmetry": "Eg", "allowed_in": "Raman", "gruneisen_parameter": 0.99, "slope_cm-1_per_GPa": 3.7, "kinetic_energy_and_motion": "C 96%; stretches Zr–C"}, {"frequency_cm-1": 553, "symmetry": "Eu", "allowed_in": "infrared", "gruneisen_parameter": 0.95, "slope_cm-1_per_GPa": 3.6, "kinetic_energy_and_motion": "C 94%; stretches Zr–C"}, {"frequency_cm-1": 595, "symmetry": "A1g", "allowed_in": "Raman", "gruneisen_parameter": 0.93, "slope_cm-1_per_GPa": 3.8, "kinetic_energy_and_motion": "C 97%; stretches Zr–C"}], "bulk_modulus_GPa": 146, "percent_change_of_axes_for_1_percent_of_volume": {"a": 0.3, "c": 0.4}}, "structure": {"cell": {"a": 3.34, "c": 50.445}, "sites": [["Zr", "3a", 0, 0, 0], ["Zr", "6c", 0, 0, 0.1918], ["Zr", "6c", 0, 0, 0.2819], ["Ga", "6c", 0, 0, 0.0967], ["C", "3b", 0, 0, 0.5], ["C", "6c", 0, 0, 0.3614]], "relaxed_in": "r²SCAN", "starting_structure": "a calculated one, made by putting other elements into a structure from the Materials Project or the Crystallography Open Database and relaxing it with the learned potential PET-OMat"}, "ground_state": {"method": "r²SCAN", "program": "dft", "energy_above_hull_meV_per_atom": 16, "magnetic_order": "none"}, "notes_on_the_results": {"notes": ["If it's really a metal, free electrons largely hide the infrared lines.", "A separate calculation of its harmonic spectrum, by frozen waves, found no imaginary mode at its own wavevectors."]}, "run_times": {"this_property": ["r²SCAN relaxation in a fixed cell, 5 runs (10 atoms, 625 k-points): from 13 s (1 step) to 19 s (3 steps) on 16 vCPUs (Intel Xeon), summing to 81 s.", "r²SCAN DFPT Γ-point phonons with their ground state, 3 runs (10 atoms, 625 k-points): 33 to 54 min each on 16 vCPUs, summing to 2.2 h.", "Together these used 36 vCPU-hours."]}}